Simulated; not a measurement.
{"step": "PH2* → PH* + H*", "face": "NiAl(100)", "about": "Part of a network of reactions for the thermal atomic layer deposition of NiAl on itself. The slab was cut from the crystal at rev-vdW-DF2's lattice (a = 2.881 Å), and is 8.6 Å thick, with its lowest 57% of atoms held and Al outermost. In rev-vdW-DF2 its surface energy is 26% above that of the lowest face that was tried, (110), at chemical potentials midway between those of the film's equilibria with its two neighbouring solids. In rev-vdW-DF2's tests of this slab with Cl, CO and an adatom, a finer k-mesh than the energies' moved an energy of adsorption by up to 0.02 eV (1.4%), a wider cell (where the site was the same) by 0.007 eV (0.4%), and more held layers by 0.03 eV (1.9%), where the percentages are of those energies' mean size.", "method": "Plane-wave PAW DFT in our DFT code. rev-vdW-DF2 made the structures and vibrations, from starts that learned potentials proposed, and r²SCAN+rVV10, optB88-vdW and RPBE are single points on those structures. optB88-vdW is close kin to rev-vdW-DF2, so their agreement shows little, and RPBE has no dispersion, so it binds large fragments too weakly. A star marks what is adsorbed. Each fragment is alone in its cell on a clean face, where a film that grows is crowded and rough. Energies are electronic, with no zero-point energy unless they say so. The slab is Al48Ni36, with its lowest 48 atoms held, in a cell of 1.00 nm² by 25 Å, with a dipole correction. Its k-mesh is 2×2 shifted for structures and 3×3 shifted for energies, which are extrapolated from a Gaussian smearing of 0.2 eV. Each energy had a search for lower electronic states. rev-vdW-DF2's also tested for a magnet, and the other methods have spin only where it found one. Wavenumbers are with the slab held still, so by the reduced mass the stretch of a bond to one of its atoms is too low, by up to about half where that atom is much the lighter. Reactants and products are each at their lowest found, and apart, from runs that aren't among those timed here. Atoms count as bonded within 1.22 times the sum of their covalent radii plus 0.1 Å, and hollows of different stacking aren't told apart.", "search": "The learned potential PET-MAD began 18 scans and 40 guesses with the bonds half made, and refined the lowest, which it also tried at 24 other places. Another learned potential climbed from 32 copies of the lowest tops. DFT tried 4 of the lowest paths, and a lower one may exist. Moves between sites and conformers are taken to be faster than the step. One calculator jumped between all these structures, which is the likely cause of any warning on its trajectory's energy.", "known_errors": ["Against 15 barriers of small molecules on Ru, Rh, Ir and NiAl, derived from measurements (three are those of functionals that match molecular beams, one of them RPBE), the mean absolute error was 0.41 eV (46% of the mean size) in rev-vdW-DF2, 0.50 (55%) in r²SCAN+rVV10, 0.35 (39%) in optB88-vdW and 0.16 (18%) in RPBE. On average rev-vdW-DF2 put the 7 from the gas 0.56 eV (77%) too low, the 5 splittings on the surface 0.29 eV (31%) too low and the 3 recombinations 0.28 eV (22%) too high. In rev-vdW-DF2, 29 differences between them of over 0.2 eV (0.87 on average) were 58% off, and 86% had the right sign. So rev-vdW-DF2 missed our pass mark (0.2 eV and 25%, with differences under 50% off and 85% right in sign). RPBE met it. Trends between faces are barely tested. No measured case had a halogen, a precursor or a large ligand, or was on Mo or a silicide.", "A random 162 steps were searched again on PET-MAD alone, about three times as hard and from another seed. In rev-vdW-DF2 its top was over 0.1 eV lower (about 14% of a typical barrier) in 24, and that much higher in 11. Only 10 of the lower ones were converged saddles that lead to the products, and those were at most 0.5 eV lower.", "As a test of the program alone, VASP made r²SCAN+rVV10 single points on the same structures for 1099 steps of smaller fragments without spin. Its barriers differed from our DFT code's by a mean 0.004 eV (0.6% of their mean size), and by at most 0.03."], "outcome": "The top is a saddle that was converged on DFT's forces, with a negative curvature along its mode. DFT relaxations from its two sides gave the structures before and after it. Those could stop at 0.05 eV/Å, so either may be a shelf and no true minimum.", "top_above_the_reactants_eV": {"rev-vdW-DF2": 0.66, "r²SCAN+rVV10": 0.76, "optB88-vdW": 0.68, "RPBE": 0.7, "range": "0.10 eV, 14% of their mean size (0.10 eV without RPBE)"}, "reaction_energy_eV": {"rev-vdW-DF2": -0.83, "r²SCAN+rVV10": -0.94, "optB88-vdW": -0.84, "RPBE": -0.79, "range": "0.15 eV, 18% of their mean size (0.11 eV without RPBE)", "signs": "agree"}, "rates": {"about": "By transition-state theory, at kT/h over the highest in free energy of the top and the two sides, with no tunnelling, diffusion or count of equivalent paths. Where two fragments meet, a constant is per site, and is to be multiplied by both coverages. The adsorbate's atoms vibrate harmonically on a rigid slab, with imaginary modes and those under 50 cm⁻¹ raised to that, which understates the entropy of what is loosely bound.", "°C": [200, 300, 400], "forward": {"rev-vdW-DF2_zero_point_change_to_the_top_eV": -0.15, "rev-vdW-DF2_prefactor_over_the_top_at_300_°C_per_s": "8.4e+12", "log10_rate_constant_per_s": {"rev-vdW-DF2": [7.4, 8.4, 9.2], "r²SCAN+rVV10": [6.4, 7.6, 8.5], "optB88-vdW": [7.2, 8.2, 9.0], "RPBE": [7.0, 8.1, 8.9], "range": [1.0, 0.8, 0.7], "range_without_RPBE": [1.0, 0.8, 0.7]}}, "backward": {"rev-vdW-DF2_zero_point_change_to_the_top_eV": -0.08, "rev-vdW-DF2_prefactor_over_the_top_at_300_°C_per_s": "9.1e+12", "log10_rate_constant_per_s": {"rev-vdW-DF2": [-2.1, 0.5, 2.4], "r²SCAN+rVV10": [-4.3, -1.3, 0.9], "optB88-vdW": [-2.5, 0.3, 2.2], "RPBE": [-2.1, 0.5, 2.4], "range": [2.2, 1.8, 1.5], "range_without_RPBE": [2.2, 1.8, 1.5]}}}, "in_rev-vdW-DF2": {"apart": {"PH2*": "P to 2 Al", "H*": "H to 1 Al", "PH*": "P to 4 Al"}, "along_the_path": {"before": {"eV_against_the_top_on_the_structures_mesh": -0.71, "parting_P1–H3_Å": 1.43, "bonded": "P to 2 Al"}, "top": {"eV_against_the_top_on_the_structures_mesh": 0.0, "parting_P1–H3_Å": 1.73, "bonded": "P to 2 Al; H to 1 Al"}, "after": {"eV_against_the_top_on_the_structures_mesh": -0.84, "parting_P1–H3_Å": 3.25, "bonded": "P to 2 Al; H to 1 Al"}}, "at_the_top": {"bonds_to_the_slab_Å": {"P1–Al(s)": [2.38, 2.42], "H3–Al(s)": [1.97]}, "own_bonds_Å": {"P1–H2": 1.45, "P1–H3": 1.73}, "bader_charge_e": -1.3, "bader_charges_e": {"P1": -0.55, "H2": -0.4, "H3": -0.35}, "work_function_eV": {"clean": 4.22, "with_it": 4.23}, "largest_move_of_a_slab_atom_Å": 0.13, "wavenumbers_cm-1": "1037i 143 185 281 408 501 522 947 2133", "structure_Å": "P1 0.00 0.00 1.91; H2 -0.67 -0.74 2.97; H3 0.49 1.65 1.71; Al(s) 1.02 -1.18 0.05; Al(s) -1.37 0.36 0.00; Al(s) 0.34 2.76 0.09"}}, "run_times": ["a search for a fragment's poses with the learned potential PET-MAD (87 atoms): 172 s on 16 vCPUs (Intel Xeon).", "a search for a step's saddles with the learned potential PET-MAD (87 atoms): 1,228 s on 16 vCPUs (AMD EPYC).", "rev-vdW-DF2 search for a saddle and its ends in our DFT code, with the learned potential PET-MAD choosing the steps, 2 runs (87 atoms): 295 to 568 s each on 16 vCPUs (AMD EPYC).", "rev-vdW-DF2 relaxation of a slab in our DFT code (84 atoms): 53 s on 16 vCPUs (Intel Xeon).", "rev-vdW-DF2 single point on a slab in our DFT code, with a search for lower electronic states, 3 runs (84 to 87 atoms): 25 to 516 s each on 16 vCPUs (AMD EPYC, Intel Xeon).", "r²SCAN+rVV10 single point on a slab in our DFT code, with a search for lower electronic states, 2 runs (84 to 87 atoms): 214 to 257 s each on 16 vCPUs (Intel Xeon).", "optB88-vdW single point on a slab in our DFT code, with a search for lower electronic states, 2 runs (84 to 87 atoms): 36 to 37 s each on 16 vCPUs (AMD EPYC).", "RPBE single point on a slab in our DFT code, with a search for lower electronic states, 2 runs (84 to 87 atoms): 30 to 58 s each on 16 vCPUs (AMD EPYC, Intel Xeon).", "searches for saddles and their ends with a learned potential, and not DFT (87 atoms): 16 s on one shared H100.", "rev-vdW-DF2 force constants of an adsorbate by finite differences in our DFT code (87 atoms): 401 s on 16 vCPUs (Intel Xeon)."]}